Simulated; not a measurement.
{"formula": "NiCu4Zn", "space_group": "C2/m", "property": "orbital make-up of the electronic states", "method": {"name": "r²SCAN, with Löwdin's projections of the states", "program": "our DFT code", "known_error": "In our tests on 61 crystals, our DFT code and VASP agreed within 0.05 eV on a centre and 1 point on a share nine times in ten, but another choice of orbitals often changes a share by 10 to 60% of itself, and typically moves a centre by 0.1 eV, or by 0.3 for an early metal's d and 0.7 for a metal's p."}, "notes": ["Our DFT code projects the states on free atoms' orbitals, made orthogonal by Löwdin's method, and our own script averages over energy, so counts and shares are approximate.", "A shell's centre is the mean energy of the middle 80% of its filled states, over all its element's atoms, and its marks are the means around their 10% and 90% points. Its count includes its share of the bonds, so a formally empty shell has one too.", "In our tests against measurement (in arXiv:1505.05245 and arXiv:2007.11150), r²SCAN put the d states of Zn and Cd 1.6 to 3.2 eV too high.", "Energies are from the Fermi level, and states are counted down to −12 eV, or −17 for Zn 3d. A shell may have gaps between its marks, so its centre is a mean and needn't be a level. Weight in a distant band can pull a mark far out, and the centre too.", "Densities of states are of both spins, and are converged to about 5%, except beside narrow peaks and in dips. Those at the Fermi level are averaged over about 0.1 eV, so beside a steep edge they take in its tail."], "caution": "Some of these results are doubtful; see the notes after them.", "structure": {"cell": {"a": 4.394, "b": 7.615, "c": 4.387, "beta": 109.75}, "sites": [["Ni", "2a", 0, 0, 0], ["Cu", "4g", 0, 0.3312, 0], ["Cu", "4h", 0, 0.1653, 0.5], ["Zn", "2d", 0, 0.5, 0.5]], "relaxed_in": "r²SCAN", "starting_structure": "a calculated one from the Alexandria database"}, "values": {"filled_shells": {"Ni 3d": {"electrons_per_atom": 9.0, "centre_eV": -1.44, "lower_mark_eV": -3.6, "upper_mark_eV": -0.6}, "Cu 3d": {"electrons_per_atom": 9.8, "centre_eV": -3.15, "lower_mark_eV": -4.5, "upper_mark_eV": -1.8}, "Zn 3d": {"electrons_per_atom": 10.0, "centre_eV": -7.68, "lower_mark_eV": -7.8, "upper_mark_eV": -7.0}}, "states_at_the_fermi_level_per_eV_per_atom": 0.38, "mean_states_per_eV_per_atom_in_ranges_from_the_fermi_level": {"−1.5 to 0 eV": 0.97, "−0.3 to 0 eV": 0.44, "0 to 0.3 eV": 0.35, "0 to 1.5 eV": 0.3}, "shares_at_the_fermi_level_percent": {"Ni 3d": 33, "Cu 3d": 19, "the rest": 48}, "states_at_the_fermi_level_per_eV_per_atom_of_its_element": {"Ni 3d": 0.74, "Cu 3d": 0.11, "Zn 3d": 0.008}}, "ground_state": {"method": "r²SCAN", "program": "our DFT code", "energy_above_hull_meV_per_atom": 43, "magnetic_order": "none"}, "notes_on_the_results": {"notes": ["Within 1.5 eV of the Fermi level the density of states, per eV and atom and averaged over about 0.1 eV, is highest (1.72) at −1.10 eV. It stays above half of that from −1.33 to −0.63 eV. Within 1.5 eV of the Fermi level it is lowest (0.25) at the upper end of that range.", "The rest of the states lies in shells that aren't named, such as most elements' outer s, or in no orbital, as between the atoms. At the Fermi level it is so large that the named shells are a poor description. Most metals' empty p shells aren't projected on, so their neighbours' counts and shares take in part of that weight."]}, "run_times": {"this_property": ["Our DFT code, r²SCAN single point with density of states (6 atoms, 900 k-points, 5,184-point k-mesh for the density of states): 33 s on 16 vCPUs (AMD EPYC)."]}}